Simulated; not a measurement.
{"material": "amorphous SiO₂/largely crystalline HfO₂ with an oxide layer of 75% Pa and 25% Nb", "family": "dipole layers between amorphous silica and largely crystalline hafnia", "design": {"dopant": "Nb", "codopant": "Pa", "share": 75}, "added_cations_1e14_per_cm2": {"Nb": 1.81, "Pa": 5.44}, "method": "Learned potentials made this structure. NEP89 quenched the two films, and PET-MAD relaxed them, and then, with every mass set to 25 u, melted the middle of the stack at 5000 K, held it at 3200 K for 4.5 ps, cooled it to 1400 K in 9 ps and then to 100 K, and relaxed it. r²SCAN at 500 eV (PAW, Γ point, dipole correction) then relaxed it for up to 12 steps, towards 0.12 eV/Å. Atoms tagged 0 stayed where the potentials put them, and those tagged 2 moved as one body. The undoped stacks' and crystalline oxides' values were calculated beforehand in the DFT code, with the same PAW files. A threshold shift is the vacuum step of a blank, which is the same stack with a layer of HfO₂, less this stack's.", "check_against_measurements": "This method missed its check: for six elements, differences between mean shifts were 0.32 V off, where 0.25 was allowed and predicting no change gives 0.44. That supports a large change's direction, and not its size. The other quantities are unchecked. No measured shift was compared for Nb. No measured shift was compared for Pa.", "limits": "There is no silicon channel, gate metal or fixed charge, and the layer was put at the interface by hand. The potentials have no explicit long-range electrostatics. PET-MAD's energies favour large dipoles more than r²SCAN's do, so it probably exaggerates differences between layers. The slab's free faces can set its gap. The melt's height is fixed by an assumed volume for each oxide, which the added thickness mostly repeats.", "note": "This is one small glass. Its step scatters from glass to glass by 0.6 to 1.2 V, depending on the layer, so only the mean of many is a prediction. A state's shares are as the DFT code divides it among the atoms, and another division would give other shares.", "zero_of_the_shifts": "The blank only adds HfO₂ to HfO₂, which should shift nothing, yet its vacuum step lies 0.26 ± 0.05 V from that of the stack with no layer, for an unknown cause. So the zero of these shifts is unsure by about that much, and those from the blank were mostly more negative than the measured ones. This layer's mean shift is negative from the blank and positive from the stack with no layer, so the calculation doesn't show which way it moves a threshold.", "threshold_shift_of_all_cells_V": {"mean": -0.155, "standard_error": 0.06, "cells": 128, "mean_from_the_stack_with_no_layer": 0.11}, "r2SCAN": {"vacuum_step_hafnia_less_silica_eV": -1.542, "slab_gap_eV": 2.65, "highest_filled_state_shares": {"O": 0.93, "Si": 0.0, "Hf": 0.04, "Pa": 0.03, "Nb": 0.0}, "lowest_empty_state_shares": {"O": 0.12, "Si": 0.0, "Hf": 0.01, "Pa": 0.86, "Nb": 0.0}, "threshold_shift_V": -0.299, "largest_force_left_eV_per_angstrom": 0.099, "dopants": {"Nb": {"effective_coordination_number": 4.63, "oxygen_bond_angstrom": 1.918, "share_of_its_oxygens_on_Si": 0.1, "share_of_its_oxygens_on_Hf": 0.7}, "Pa": {"effective_coordination_number": 5.34, "oxygen_bond_angstrom": 2.168, "share_of_its_oxygens_on_Si": 0.3, "share_of_its_oxygens_on_Hf": 0.59}}, "Si_O_Si_bridges": 40, "oxygens_on_one_Si": 16, "O_O_bonds": 0}, "structure_from_the_learned_potentials": {"cell_angstrom": [10.5, 10.5, 30.0], "elements": "O Si O Si O O Si Si O Si O Si O O O O Si O O O O Si Si O O O Si O O O O O Si O O O O Si O O O O Si O O Si Si Si O O O Si O O Si O O O O O O Si Si O O O O O Si Si Si Si O Hf O O Hf O O O Hf Hf O O O Hf O Hf O Hf O O Hf O O O O Hf O O O O O Hf Hf O O Hf Hf O O Hf Hf O Hf O O Hf O O O O O O O O Hf O Hf O Hf O O O O O O Hf O O O Hf Hf Hf Pa Nb O Nb O O O O O O O O O O Pa O O O O Pa Pa Pa O O O O Pa O", "tags": "0011100001111100010101111001100101010111011010111111001101100000000000111122222221121211112122221211111121212222222221211112222111221212111121111111111111111111111111111111", "positions_angstrom": [[10.264, 2.8, 5.469], [2.263, 7.018, 7.013], [3.66, 3.808, 12.939], [4.592, 2.766, 13.775], [2.693, 5.892, 11.086], [3.798, 2.827, 8.258], [10.419, 5.594, 7.509], [8.931, 3.667, 5.978], [3.517, 6.931, 6.01], [0.476, 5.711, 15.481], [4.22, 1.145, 10.092], [3.566, 2.614, 9.835], [7.919, 3.625, 11.356], [3.998, 8.093, 10.655], [2.628, 7.058, 8.594], [5.298, 7.05, 7.834], [6.586, 6.3, 8.426], [3.58, 1.739, 14.606], [7.691, 7.498, 8.491], [8.944, 6.467, 10.612], [1.378, 5.684, 6.83], [7.201, 1.295, 13.348], [2.772, 0.461, 13.877], [9.24, 2.133, 9.796], [0.53, 0.331, 10.904], [4.754, 1.205, 6.317], [3.985, 2.627, 6.654], [6.687, 1.813, 9.709], [0.044, 2.759, 12.144], [5.816, 10.239, 8.287], [1.142, 0.468, 6.099], [2.043, 1.222, 12.697], [9.658, 3.0, 8.539], [7.307, 1.511, 16.734], [2.437, 2.69, 6.105], [1.788, 10.39, 15.036], [10.167, 6.987, 8.285], [7.478, 6.192, 11.295], [4.288, 3.903, 10.523], [9.271, 8.467, 19.204], [7.506, 3.908, 5.191], [1.401, 8.275, 10.569], [5.684, 0.544, 9.704], [3.308, 9.922, 7.409], [5.662, 1.826, 12.981], [5.055, 7.336, 6.247], [0.523, 9.525, 9.97], [9.068, 7.503, 9.35], [6.525, 5.77, 9.997], [7.695, 5.508, 12.814], [9.495, 8.975, 9.847], [3.881, 4.935, 11.723], [1.452, 8.335, 6.505], [1.031, 9.946, 8.505], [2.665, 7.303, 10.208], [2.044, 2.511, 10.398], [5.306, 8.948, 6.023], [2.086, 5.624, 18.985], [6.049, 10.04, 10.889], [5.923, 6.235, 5.381], [10.247, 4.506, 8.691], [1.723, 9.815, 7.084], [6.281, 4.722, 5.952], [6.855, 5.044, 7.442], [4.933, 3.802, 6.024], [8.547, 2.899, 7.36], [9.44, 5.187, 6.287], [0.447, 2.175, 7.954], [0.943, 2.064, 6.384], [4.836, 10.209, 6.981], [1.108, 1.733, 11.492], [7.905, 2.166, 10.706], [2.108, 0.461, 18.985], [7.462, 9.41, 19.514], [0.61, 6.539, 24.745], [0.604, 8.981, 24.807], [9.359, 2.593, 24.384], [2.355, 6.588, 22.787], [4.105, 6.538, 24.744], [2.356, 1.341, 22.803], [2.355, 7.834, 24.376], [8.187, 5.816, 17.431], [0.499, 0.177, 21.052], [9.356, 9.313, 22.994], [3.972, 3.411, 16.954], [5.858, 2.593, 24.384], [3.907, 0.572, 17.12], [6.105, 6.637, 20.636], [0.515, 7.829, 20.873], [0.634, 9.301, 19.5], [5.853, 6.592, 22.786], [5.551, 3.59, 14.798], [0.608, 5.175, 23.269], [2.356, 4.059, 22.987], [7.607, 8.981, 24.809], [0.607, 3.737, 24.803], [8.979, 0.526, 18.838], [9.356, 7.837, 24.377], [7.749, 0.149, 21.108], [2.607, 8.488, 19.829], [9.535, 5.556, 19.067], [4.182, 5.906, 20.994], [3.95, 0.282, 21.006], [9.198, 6.846, 20.63], [4.106, 10.427, 23.285], [5.949, 3.308, 18.832], [9.359, 6.589, 22.79], [0.532, 4.257, 19.521], [7.608, 10.429, 23.287], [5.858, 4.063, 22.99], [7.608, 1.295, 24.762], [2.357, 2.59, 24.385], [0.606, 10.427, 23.285], [9.36, 4.059, 22.985], [7.61, 5.175, 23.266], [0.61, 1.294, 24.761], [4.104, 8.979, 24.805], [9.31, 1.602, 20.693], [4.108, 1.293, 24.76], [0.106, 1.735, 16.584], [0.577, 2.766, 20.973], [7.624, 5.449, 21.207], [1.934, 2.936, 18.739], [5.858, 9.317, 22.997], [7.61, 3.738, 24.799], [5.857, 1.345, 22.803], [5.856, 7.835, 24.376], [5.5, 8.494, 19.86], [9.114, 3.807, 13.026], [7.025, 10.396, 14.151], [4.106, 5.175, 23.268], [2.355, 9.314, 22.994], [4.066, 6.062, 15.122], [9.357, 1.34, 22.804], [7.649, 7.018, 15.72], [7.605, 6.54, 24.74], [9.54, 2.918, 19.022], [2.292, 1.655, 20.679], [0.66, 5.391, 21.173], [3.906, 7.509, 17.589], [4.106, 3.736, 24.801], [6.12, 3.199, 16.887], [0.645, 8.845, 15.717], [2.304, 6.692, 20.692], [5.232, 8.711, 12.263], [7.377, 8.935, 15.554], [5.848, 8.09, 14.386], [8.98, 1.964, 17.458], [6.093, 5.258, 16.695], [1.627, 4.77, 16.207], [4.945, 5.962, 12.433], [7.598, 8.039, 21.079], [10.188, 4.898, 14.317], [9.226, 9.275, 15.463], [5.923, 0.451, 19.121], [7.71, 2.742, 21.014], [1.228, 7.104, 14.995], [3.838, 2.906, 20.759], [5.984, 5.9, 14.476], [8.194, 3.816, 17.02], [7.11, 6.644, 18.87], [1.062, 8.987, 17.549], [3.725, 9.806, 13.316], [2.382, 1.894, 17.001], [3.451, 5.669, 17.123], [5.788, 2.168, 20.601], [7.967, 1.077, 11.92], [9.97, 6.3, 16.603], [8.078, 2.481, 14.068], [6.919, 9.236, 17.266], [4.133, 9.718, 18.881], [6.959, 7.668, 11.766]]}, "structure_after_r2SCAN": {"cell_angstrom": [10.5, 10.5, 30.0], "elements": "O Si O Si O O Si Si O Si O Si O O O O Si O O O O Si Si O O O Si O O O O O Si O O O O Si O O O O Si O O Si Si Si O O O Si O O Si O O O O O O Si Si O O O O O Si Si Si Si O Hf O O Hf O O O Hf Hf O O O Hf O Hf O Hf O O Hf O O O O Hf O O O O O Hf Hf O O Hf Hf O O Hf Hf O Hf O O Hf O O O O O O O O Hf O Hf O Hf O O O O O O Hf O O O Hf Hf Hf Pa Nb O Nb O O O O O O O O O O Pa O O O O Pa Pa Pa O O O O Pa O", "tags": "0011100001111100010101111001100101010111011010111111001101100000000000111122222221121211112122221211111121212222222221211112222111221212111121111111111111111111111111111111", "positions_angstrom": [[10.264, 2.8, 5.469], [2.263, 7.018, 7.013], [3.579, 3.886, 12.909], [4.547, 2.848, 13.698], [2.621, 5.924, 11.07], [3.798, 2.827, 8.258], [10.419, 5.594, 7.509], [8.931, 3.667, 5.978], [3.517, 6.931, 6.01], [0.389, 5.847, 15.362], [4.2, 1.175, 10.094], [3.539, 2.64, 9.824], [7.922, 3.674, 11.274], [3.94, 8.125, 10.643], [2.628, 7.058, 8.594], [5.298, 7.05, 7.834], [6.586, 6.3, 8.426], [3.578, 1.806, 14.535], [7.691, 7.498, 8.491], [8.917, 6.492, 10.624], [1.378, 5.684, 6.83], [7.137, 1.374, 13.265], [2.766, 0.538, 13.808], [9.234, 2.113, 9.776], [0.494, 0.347, 10.896], [4.754, 1.205, 6.317], [3.985, 2.627, 6.654], [6.657, 1.861, 9.659], [0.01, 2.77, 12.113], [5.816, 10.239, 8.287], [1.142, 0.468, 6.099], [2.072, 1.289, 12.606], [9.658, 3.0, 8.539], [7.186, 1.627, 16.633], [2.437, 2.69, 6.105], [1.727, 10.527, 14.95], [10.167, 6.987, 8.285], [7.443, 6.223, 11.291], [4.248, 3.944, 10.51], [9.146, 8.645, 19.09], [7.506, 3.908, 5.191], [1.348, 8.288, 10.566], [5.664, 0.585, 9.68], [3.308, 9.922, 7.409], [5.625, 1.955, 12.871], [5.055, 7.336, 6.247], [0.488, 9.546, 9.957], [9.065, 7.509, 9.344], [6.494, 5.792, 9.997], [7.606, 5.516, 12.802], [9.465, 8.991, 9.828], [3.822, 4.989, 11.687], [1.452, 8.335, 6.505], [1.031, 9.946, 8.505], [2.609, 7.328, 10.191], [2.001, 2.545, 10.338], [5.306, 8.948, 6.023], [1.963, 5.795, 18.846], [6.03, 10.092, 10.881], [5.923, 6.235, 5.381], [10.247, 4.506, 8.691], [1.723, 9.815, 7.084], [6.281, 4.722, 5.952], [6.855, 5.044, 7.442], [4.933, 3.802, 6.024], [8.547, 2.899, 7.36], [9.44, 5.187, 6.287], [0.447, 2.175, 7.954], [0.943, 2.064, 6.384], [4.836, 10.209, 6.981], [1.076, 1.765, 11.435], [7.883, 2.203, 10.648], [2.031, 0.627, 18.82], [7.335, 9.562, 19.379], [0.482, 6.726, 24.606], [0.477, 9.168, 24.668], [9.232, 2.78, 24.245], [2.228, 6.775, 22.648], [3.978, 6.725, 24.605], [2.229, 1.528, 22.664], [2.228, 8.021, 24.237], [8.078, 5.934, 17.342], [0.384, 0.365, 20.904], [9.228, 9.5, 22.855], [3.836, 3.49, 16.835], [5.731, 2.78, 24.246], [3.781, 0.651, 16.978], [5.982, 6.816, 20.518], [0.384, 8.006, 20.747], [0.497, 9.474, 19.384], [5.726, 6.779, 22.647], [5.503, 3.689, 14.71], [0.481, 5.362, 23.13], [2.229, 4.246, 22.848], [7.48, 9.168, 24.67], [0.48, 3.924, 24.664], [8.86, 0.7, 18.714], [9.229, 8.024, 24.238], [7.579, 0.362, 20.952], [2.453, 8.663, 19.7], [9.423, 5.727, 18.942], [4.049, 6.104, 20.852], [3.841, 0.436, 20.831], [9.067, 7.019, 20.503], [3.979, 10.614, 23.146], [5.838, 3.384, 18.739], [9.232, 6.776, 22.651], [0.427, 4.429, 19.369], [7.48, 10.616, 23.148], [5.731, 4.25, 22.851], [7.48, 1.482, 24.623], [2.23, 2.778, 24.246], [0.479, 10.614, 23.146], [9.233, 4.246, 22.846], [7.483, 5.362, 23.127], [0.483, 1.481, 24.622], [3.977, 9.166, 24.666], [9.181, 1.813, 20.561], [3.98, 1.48, 24.621], [-0.005, 1.85, 16.444], [0.469, 2.944, 20.824], [7.512, 5.643, 21.072], [1.808, 3.093, 18.57], [5.73, 9.504, 22.858], [7.483, 3.925, 24.66], [5.73, 1.532, 22.664], [5.728, 8.022, 24.237], [5.384, 8.632, 19.694], [9.086, 3.849, 12.955], [6.894, 10.471, 14.045], [3.979, 5.362, 23.129], [2.228, 9.501, 22.855], [3.974, 6.157, 15.072], [9.23, 1.527, 22.665], [7.523, 7.08, 15.612], [7.478, 6.728, 24.601], [9.432, 3.09, 18.858], [2.194, 1.834, 20.544], [0.547, 5.559, 21.026], [3.78, 7.644, 17.521], [3.979, 3.923, 24.662], [5.978, 3.284, 16.809], [0.547, 8.984, 15.566], [2.163, 6.864, 20.559], [5.19, 8.755, 12.196], [7.273, 9.022, 15.422], [5.755, 8.146, 14.306], [8.865, 2.104, 17.316], [5.907, 5.359, 16.642], [1.555, 4.962, 16.134], [4.881, 6.031, 12.398], [7.47, 8.227, 20.956], [10.163, 4.971, 14.211], [9.118, 9.347, 15.31], [5.766, 0.54, 18.961], [7.566, 2.925, 20.86], [1.104, 7.246, 14.849], [3.757, 3.045, 20.636], [5.902, 5.971, 14.444], [8.044, 3.948, 16.878], [7.016, 6.82, 18.752], [0.902, 9.162, 17.406], [3.722, 9.872, 13.283], [2.246, 1.966, 16.891], [3.388, 5.751, 17.065], [5.688, 2.19, 20.471], [7.925, 1.124, 11.864], [9.843, 6.393, 16.463], [8.042, 2.528, 14.0], [6.83, 9.34, 17.127], [3.99, 9.782, 18.709], [6.919, 7.698, 11.772]]}, "run_times": ["melt and quench of 2 cells with the learned potential PET-MAD, 64 runs (172 atoms): 2,257 to 5,533 s each on 4 vCPUs (AMD EPYC, Intel Xeon).", "r²SCAN relaxation, 128 runs (172 atoms): 308 to 2,374 s each on 16 vCPUs (AMD EPYC, Intel Xeon).", "HSE06 single point, 4 runs (172 atoms): 555 to 691 s each on 16 vCPUs (AMD EPYC)."]}